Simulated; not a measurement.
{"formula": "NaSr2YSe4", "space_group": "P2/m", "property": "relaxed structure and formation energy", "method": {"name": "r²SCAN+rVV10", "program": "dft"}, "notes": ["A learned potential took the relaxation's first steps, and DFT finished it. No distortion of lower symmetry was looked for, except any that an order of spins or orbitals brings, so the crystal may be unstable against one.", "The hull is built from a list of measured and predicted phases of these elements, in the same method. Most of those were relaxed by a learned potential and then loosely by DFT, which in a few left the potential's cell as it was.", "In our tests the cohesive energies of 22 transition metals missed by 0.4 eV per atom on average, and a compound carries its elements' errors in proportion.", "A label such as Sr1 counts that element's sites, in the structure's order.", "Our list of phases has no other structure of this formula, so none was compared.", "The gap in r²SCAN+rVV10 is typically 20 to 30% too narrow, by our tests."], "values": {"formation_energy_eV_per_atom": -2.14, "energy_above_hull_meV_per_atom": 51, "cohesive_energy_eV_per_atom": 4.66, "band_gap_eV": 1.68, "gap_is_direct": true, "least_direct_gap_eV": 1.68, "density_g_per_cm3": 4.56, "volume_Å3_per_atom": 27.46, "magnetic_order": "none", "dimensions_of_bonding": 3, "is_polar": false, "nearest_neighbours_Å": {"Y–Se": 2.86, "Na–Se": 2.96, "Sr–Se": 3.04}, "neighbours": {"Na": "6 Se (2 at 2.96 and 4 at 3.01 Å) [NaSe₆ octahedron, angles 85 to 95°]", "Sr1": "6 Se (2 at 3.12 and 4 at 3.13 Å) [SrSe₆ octahedron, angles 86 to 94°]", "Sr2": "6 Se (2 at 3.04 and 4 at 3.05 Å) [SrSe₆ octahedron, angles 86 to 94°]", "Y": "6 Se (2 at 2.86 and 4 at 2.93 Å) [YSe₆ octahedron, angles 86 to 94°]", "Se1": "2 Y at 2.93 Å, 1 Na at 2.96 Å and 3 Sr (1 at 3.04 and 2 at 3.13 Å)", "Se2": "1 Y at 2.86 Å, 2 Na at 3.01 Å and 3 Sr (2 at 3.05 and 1 at 3.12 Å)"}, "lowest_mixture_of_other_formulas": [{"formula": "SrSe", "space_group": "Fm-3m", "share_of_atoms": 0.5, "formation_energy_eV_per_atom": -2.388, "structure_is_from": "the Materials Project"}, {"formula": "NaYSe2", "space_group": "R-3m", "share_of_atoms": 0.5, "formation_energy_eV_per_atom": -1.995, "structure_is_from": "the Materials Project"}], "energy_above_that_mixture_meV_per_atom": 51}, "structure": {"cell": {"a": 7.341, "b": 4.275, "c": 7.392, "beta": 108.76}, "sites": [["Na", "1a", 0, 0, 0], ["Sr", "1e", 0.5, 0.5, 0], ["Sr", "1g", 0.5, 0, 0.5], ["Y", "1f", 0, 0.5, 0.5], ["Se", "2m", 0.2298, 0, 0.737], ["Se", "2n", 0.2359, 0.5, 0.2576]], "relaxed_in": "r²SCAN+rVV10", "before_relaxation": {"source": "a calculated one from the Alexandria database", "space_group": "P2/m", "cell": {"a": 7.404, "b": 4.318, "c": 7.48, "beta": 108.66}, "sites": [["Na", "1a", 0, 0, 0], ["Sr", "1e", 0.5, 0.5, 0], ["Sr", "1g", 0.5, 0, 0.5], ["Y", "1f", 0, 0.5, 0.5], ["Se", "2m", 0.2296, 0, 0.736], ["Se", "2n", 0.2367, 0.5, 0.2595]]}}, "notes_on_the_results": {"notes": ["Through its 6 Se, Na shares edges with 2 Na, 6 Sr and 4 Y, and corners with 6 Sr. Through its 6 Se, Sr1 shares edges with 4 Na, 6 Sr and 2 Y, and corners with 6 Y. Through its 6 Se, Sr2 shares edges with 2 Na, 6 Sr and 4 Y, and corners with 6 Na. Through its 6 Se, Y shares edges with 4 Na, 6 Sr and 2 Y, and corners with 6 Sr.", "The formation energy is relative to bcc Na, fcc Sr (ferromagnetic in r²SCAN+rVV10, unlike the real metal; the moments lower that metal by about 8 meV per Sr atom), hcp Y (ferromagnetic in r²SCAN+rVV10, unlike the real metal; the moments lower that metal by about 40 meV per Y atom) and trigonal Se.", "No moments survive from a start with parallel spins.", "The band gap is direct, at Γ."], "on_the_method": {"known_error": "On compounds with a large volume per atom in our tests, it missed measured formation enthalpies by 0.06 eV per atom and volumes by 1.7% on average. Its competing phases and elements may have used any of our builds. Put on one zero, their energies agreed within 0.13 meV per atom in nine of ten, but about one magnetic run in fifty ended in another state."}}, "run_times": {"relaxation_and_ground_state": ["The learned potential PET-MAD, first guess at the structure, which DFT may not use (8 atoms): 12 s on 4 vCPUs (AMD EPYC).", "r²SCAN+rVV10 single point, 2 runs (8 atoms): 17 s (48 k-points, spin-polarised) and 21 s (180 k-points) on 4 vCPUs (Intel Xeon).", "r²SCAN+rVV10 relaxation (8 atoms, 48 k-points, 5 steps): 19 s on 4 vCPUs (Intel Xeon).", "r²SCAN+rVV10 single point with band energies (8 atoms, 48 k-points, bands at 111 k-points): 10 s on 16 vCPUs (Intel Xeon).", "r²SCAN+rVV10 single point with band energies (8 atoms, 48 k-points, bands at 5 k-points): 11 s on 4 vCPUs (Intel Xeon).", "Together these used 8.0 vCPU-minutes."]}}